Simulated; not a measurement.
{"formula": "Ba2AuGa4Ge3", "space_group": "P-4m2", "property": "orbital make-up of the electronic states", "method": {"name": "r²SCAN, with Löwdin's projections of the states", "program": "our DFT code", "known_error": "In our tests on 61 crystals, our DFT code and VASP agreed within 0.05 eV on a centre and 1 point on a share nine times in ten, but another choice of orbitals often changes a share by 10 to 60% of itself, and typically moves a centre by 0.1 eV, or by 0.3 for an early metal's d and 0.7 for a metal's p."}, "notes": ["Our DFT code projects the states on free atoms' orbitals, made orthogonal by Löwdin's method, and our own script averages over energy, so counts and shares are approximate.", "A shell's centre is the mean energy of the middle 80% of its filled states, over all its element's atoms, and its marks are the means around their 10% and 90% points. Its count includes its share of the bonds, so a formally empty shell has one too.", "Energies are from the Fermi level, and states are counted down to −12 eV, or −17 for Ba 5p, Ga 4s, Ga 4p, Ge 4s and Ge 4p. A shell may have gaps between its marks, so its centre is a mean and needn't be a level. Weight in a distant band can pull a mark far out, and the centre too.", "Densities of states are of both spins, and are converged to about 5%, except beside narrow peaks and in dips. Those at the Fermi level are averaged over about 0.1 eV, so beside a steep edge they take in its tail.", "The rest of the states lies in shells that aren't named, such as most elements' outer s, or in no orbital, as between the atoms. Most metals' empty p shells aren't projected on, so their neighbours' counts and shares take in part of that weight.", "The empty d shell of Ba is projected on for the shares, and not for the counts.", "The d shell of Ba is wide enough to take in part of the neighbours' states, so its weight at the Fermi level can be too high.", "These states are calculated without spin–orbit coupling, which would split Au 5d and Ba 5p."], "structure": {"cell": {"a": 4.7, "c": 10.367}, "sites": [["Ba", "2g", 0, 0.5, 0.2485], ["Au", "1a", 0, 0, 0], ["Ga", "1c", 0.5, 0.5, 0.5], ["Ga", "1d", 0, 0, 0.5], ["Ga", "2g", 0, 0.5, 0.8792], ["Ge", "1b", 0.5, 0.5, 0], ["Ge", "2g", 0, 0.5, 0.6246]], "relaxed_in": "r²SCAN", "starting_structure": "a calculated one from the Alexandria database"}, "values": {"filled_shells": {"Ba 5p": {"electrons_per_atom": 5.9, "centre_eV": -13.92, "lower_mark_eV": -14.1, "upper_mark_eV": -12.8}, "Au 5d": {"electrons_per_atom": 9.6, "centre_eV": -4.82, "lower_mark_eV": -5.8, "upper_mark_eV": -3.6}, "Ga 4s": {"electrons_per_atom": 1.3, "centre_eV": -6.33, "lower_mark_eV": -10.2, "upper_mark_eV": -1.6}, "Ga 4p": {"electrons_per_atom": 2.2, "centre_eV": -3.81, "lower_mark_eV": -10.3, "upper_mark_eV": -0.6}, "Ge 4s": {"electrons_per_atom": 1.4, "centre_eV": -8.6, "lower_mark_eV": -10.8, "upper_mark_eV": -3.5}, "Ge 4p": {"electrons_per_atom": 3.0, "centre_eV": -3.37, "lower_mark_eV": -7.6, "upper_mark_eV": -1.0}}, "states_at_the_fermi_level_per_eV_per_atom": 0.35, "mean_states_per_eV_per_atom_in_ranges_from_the_fermi_level": {"−1.5 to 0 eV": 0.34, "−0.3 to 0 eV": 0.32, "0 to 0.3 eV": 0.27, "0 to 1.5 eV": 0.39}, "shares_at_the_fermi_level_percent": {"Ga 4p": 31, "Ba 5d": 21, "Ge 4p": 19, "Ga 4s": 13, "Ge 4s": 6, "Au 5d": 2, "the rest": 7}, "states_at_the_fermi_level_per_eV_per_atom_of_its_element": {"Ba 5d": 0.38, "Au 5d": 0.082, "Ga 4s": 0.11, "Ga 4p": 0.28, "Ge 4s": 0.068, "Ge 4p": 0.23}}, "ground_state": {"method": "r²SCAN", "program": "our DFT code", "energy_above_hull_meV_per_atom": 69, "magnetic_order": "none"}, "notes_on_the_results": {"notes": ["Within 1.5 eV of the Fermi level the density of states, per eV and atom and averaged over about 0.1 eV, is highest (0.54) at +0.90 eV. Within 1.5 eV of the Fermi level it is lowest (0.19) at −0.30 eV."]}, "run_times": {"this_property": ["Our DFT code, r²SCAN single point with density of states, 2 runs (10 atoms, 256 k-points, 1,372-point k-mesh for the density of states): 34 to 37 s each on 16 vCPUs (AMD EPYC).", "Of these, the runs added for the analysis of the shells (methods run: r²SCAN) used 9.9 vCPU-minutes.", "Of these, the runs added for the analysis of the Fermi level (methods run: r²SCAN) used 9.1 vCPU-minutes.", "A calculation may also rest on runs that weren't added for it."]}}